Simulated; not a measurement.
{"formula": "K2Ac2Ti3O10", "space_group": "I4/mmm", "property": "spin–orbit splittings at the band edges", "method": {"name": "r²SCAN with spin–orbit coupling", "program": "dft", "known_error": "In our tests on 11 semiconductors with no atom heavier than tellurium, r²SCAN's split-off energies were typically 5% under the measured ones (in Carrier and Wei, arXiv:cond-mat/0403409), while its gaps are usually too narrow, and its spin splittings have had only one test against measurement (Sakano et al., arXiv:1205.3005)."}, "notes": ["The bands, and so the gap, were made self-consistent with spin–orbit coupling, with no atom moved.", "The crystal has an inversion, which with time reversal keeps every level twofold, so no band's spins are split.", "Coordinates of k are in the reciprocal axes of the conventional cell.", "The remaining notes are on the crystal's structure and ground state.", "The gap in r²SCAN is typically 20 to 30% too narrow, by our tests."], "structure": {"cell": {"a": 3.917, "c": 30.072}, "sites": [["K", "4e", 0, 0, 0.2922], ["Ac", "4e", 0, 0, 0.4279], ["Ti", "2a", 0, 0, 0], ["Ti", "4e", 0, 0, 0.1432], ["O", "4c", 0, 0.5, 0], ["O", "4e", 0, 0, 0.0642], ["O", "4e", 0, 0, 0.2008], ["O", "8g", 0, 0.5, 0.1302]], "relaxed_in": "r²SCAN", "starting_structure": "a guess, made by putting other elements into another crystal's structure, and relaxing or resizing it with learned potentials"}, "values": {"r²SCAN_gap_without_the_coupling_eV": 2.46, "r²SCAN_gap_with_the_coupling_eV": 2.41, "valence_top_at": "Γ", "conduction_bottom_at": "zone-boundary point k = (0, 0, 1)", "valence_spin_splitting_meV": 0, "valence_spin_splitting_coefficient_α_eV_Å": 0, "conduction_spin_splitting_meV": 0, "conduction_spin_splitting_coefficient_α_eV_Å": 0}, "ground_state": {"method": "r²SCAN", "program": "dft", "energy_above_hull_meV_per_atom": 0, "magnetic_order": "none"}, "notes_on_the_results": {"notes": ["Without the coupling, neither edge is a threefold level that lies clear of the other bands, so no split-off energy is given."]}, "run_times": {"this_property": ["r²SCAN+SOC single point with band energies (17 atoms, 49 k-points, with a search for the band edges over many further k-points): 4.5 min on 16 vCPUs (Intel Xeon)."]}}